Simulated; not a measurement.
{"formula": "Ag3Mn2Br8", "space_group": "C2/m", "property": "Bader charges", "method": {"name": "r²SCAN+U+rVV10 (U = 1.7 eV on Mn), with Bader's analysis of the density", "program": "our DFT code", "known_error": "In our tests on over 100 crystals, our DFT code's and VASP's mean charges of an element differed by 0.01 e in the median, and by about 0.3 e at most, in perchlorates, where our DFT code's match a calculation with all the electrons."}, "notes": ["Sites are numbered by element in the order of the structure's list, and are given only where an element's atoms differ by 0.05 e or more.", "A Bader charge is not an oxidation state: in a salt it's usually smaller, and in an alloy it also counts how the atoms share the space.", "Our own script averages the atoms' charges, and gives any maximum of the density on a bond between two like atoms of a non-metal or metalloid to those atoms.", "Electrons between the atoms, as in an electride, count as an atom's unless the density has a maximum there.", "The remaining notes are on the crystal's structure and ground state.", "r²SCAN+U+rVV10 can choose the wrong magnetic order, or give one to a crystal that really has none."], "caution": "The crystal's structure or ground state is in some doubt; see the notes after the results.", "structure": {"cell": {"a": 13.286, "b": 7.847, "c": 7.045, "beta": 92.9}, "sites": [["Ag", "2a", 0, 0, 0], ["Ag", "4h", 0, 0.2388, 0.5], ["Mn", "4i", 0.2071, 0, 0.32], ["Br", "4i", 0.139, 0, 0.6522], ["Br", "4i", 0.3927, 0, 0.3189], ["Br", "8j", 0.1208, 0.2463, 0.1531]], "relaxed_in": "r²SCAN+U+rVV10 (U = 1.7 eV on Mn)", "starting_structure": "a calculated one from the Alexandria database"}, "values": {"mean_charges_e": {"Ag": 0.57, "Mn": 1.3, "Br": -0.54}, "charges_of_unlike_sites_e": {"Ag1": 0.61, "Ag2": 0.55}, "mean_basin_volumes_Å3": {"Ag": 19.2, "Mn": 14.8, "Br": 34.9}}, "ground_state": {"method": "r²SCAN+U+rVV10", "program": "our DFT code", "energy_above_hull_meV_per_atom": 79, "magnetic_order": "ferromagnetic"}, "notes_on_the_results": {"notes": ["The remaining notes are on the crystal's structure and ground state.", "The crystal comes out as a metal with its U, which suits insulators: a U favours moments, and an order of charges or orbitals that would open a gap can be missed."]}, "run_times": {"this_property": ["Our DFT code, r²SCAN+U+rVV10 single point with Bader charges (13 atoms, 256 k-points, spin-polarised): 2.4 min on 16 vCPUs (Intel Xeon)."]}}